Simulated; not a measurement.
{"material": "amorphous SiO₂/largely crystalline HfO₂ with an oxide layer of 75% Tc and 25% Be", "family": "dipole layers between amorphous silica and largely crystalline hafnia", "design": {"dopant": "Be", "codopant": "Tc", "share": 75}, "added_cations_1e14_per_cm2": {"Be": 1.81, "Tc": 5.44}, "method": "Learned potentials made this structure. NEP89 quenched the two films, and PET-MAD relaxed them, and then, with every mass set to 25 u, melted the middle of the stack at 5000 K, held it at 3200 K for 4.5 ps, cooled it to 1400 K in 9 ps and then to 100 K, and relaxed it. r²SCAN at 500 eV (PAW, Γ point, dipole correction) then relaxed it for up to 12 steps, towards 0.12 eV/Å. Atoms tagged 0 stayed where the potentials put them, and those tagged 2 moved as one body. The undoped stacks' and crystalline oxides' values were calculated beforehand in the DFT code, with the same PAW files. A threshold shift is the vacuum step of a blank, which is the same stack with a layer of HfO₂, less this stack's. In trials with Tc alone, no chain of bonds joined the silica to the hafnia in 8 of 11 cells. The shift of such a cell is that of two separate faces with the oxide between them, and not of a bonded gate stack.", "check_against_measurements": "This method missed its check: for six elements, differences between mean shifts were 0.32 V off, where 0.25 was allowed and predicting no change gives 0.44. That supports a large change's direction, and not its size. The other quantities are unchecked. No measured shift was compared for Be. No measured shift was compared for Tc.", "limits": "There is no silicon channel, gate metal or fixed charge, and the layer was put at the interface by hand. The potentials have no explicit long-range electrostatics. PET-MAD's energies favour large dipoles more than r²SCAN's do, so it probably exaggerates differences between layers. The slab's free faces can set its gap. The melt's height is fixed by an assumed volume for each oxide, which the added thickness mostly repeats.", "note": "This is one small glass. Its step scatters from glass to glass by 0.6 to 1.2 V, depending on the layer, so only the mean of many is a prediction. A state's shares are as the DFT code divides it among the atoms, and another division would give other shares.", "zero_of_the_shifts": "The blank only adds HfO₂ to HfO₂, which should shift nothing, yet its vacuum step lies 0.26 ± 0.05 V from that of the stack with no layer, for an unknown cause. So the zero of these shifts is unsure by about that much, and those from the blank were mostly more negative than the measured ones.", "r2SCAN": {"vacuum_step_hafnia_less_silica_eV": -2.133, "slab_gap_eV": 2.067, "highest_filled_state_shares": {"O": 0.97, "Si": 0.03, "Hf": 0.0, "Tc": 0.0, "Be": 0.0}, "lowest_empty_state_shares": {"O": 0.49, "Si": 0.0, "Hf": 0.02, "Tc": 0.49, "Be": 0.0}, "threshold_shift_V": 1.365, "largest_force_left_eV_per_angstrom": 0.097, "dopants": {"Be": {"effective_coordination_number": 3.51, "oxygen_bond_angstrom": 1.635, "share_of_its_oxygens_on_Si": 0.0, "share_of_its_oxygens_on_Hf": 0.33}, "Tc": {"effective_coordination_number": 3.8, "oxygen_bond_angstrom": 1.72, "share_of_its_oxygens_on_Si": 0.0, "share_of_its_oxygens_on_Hf": 0.33}}, "Si_O_Si_bridges": 48, "oxygens_on_one_Si": 0, "O_O_bonds": 0}, "structure_from_the_learned_potentials": {"cell_angstrom": [10.5, 10.5, 31.0], "elements": "O Si Si O O Si Si O O Si O O O O O O Si Si O O O O O Si O O O O O Si O O Si Si Si O O O O O Si O Si O O Si O Si O O O O O O Si Si Si O Si O Si O O O O O Si Si Si O O O O O Hf O O O O O Hf O Hf O Hf O O O O Hf O O O O O Hf O Hf Hf O Hf O O Hf Hf O O O O Hf O O Hf O O Hf Hf O Hf Hf O Hf Hf O O O Hf O O O O Hf O Hf O O Hf Hf O O O O O O O O O O O O Tc O O O Tc O O Be O O O Be O Tc Tc O O Tc O O Tc O O O O", "tags": "1000100101101101111100110000111110100111001011001001100111001011001001112222122121212212112222211222212112121122122112121111112121122112221111111111111111111111111111111111111", "positions_angstrom": [[1.141, 3.644, 10.592], [0.858, 0.258, 6.451], [0.683, 7.931, 6.103], [0.767, 7.976, 7.734], [7.345, 2.635, 12.424], [5.648, 7.048, 6.358], [1.409, 3.101, 6.516], [4.196, 6.103, 12.19], [6.904, 7.275, 5.306], [3.146, 1.508, 11.794], [0.243, 9.404, 11.972], [8.52, 2.298, 7.979], [4.651, 2.118, 12.021], [6.183, 0.181, 11.989], [2.857, 6.079, 7.823], [2.792, 10.443, 12.118], [2.561, 6.286, 11.999], [6.188, 1.744, 11.649], [9.492, 7.194, 11.071], [1.96, 8.984, 10.041], [10.346, 3.455, 6.258], [1.143, 9.414, 5.569], [2.184, 2.468, 12.687], [9.566, 8.814, 11.012], [4.306, 6.373, 5.702], [8.108, 4.556, 6.757], [7.948, 8.412, 7.39], [8.141, 2.042, 5.506], [8.081, 9.238, 11.417], [7.697, 2.616, 9.329], [8.72, 4.858, 11.646], [2.244, 6.203, 10.401], [5.281, 6.806, 11.184], [8.178, 8.204, 5.77], [6.524, 9.435, 11.041], [1.36, 10.481, 7.974], [1.685, 6.778, 5.575], [2.816, 1.703, 10.201], [6.422, 9.471, 9.406], [2.238, 7.813, 12.446], [8.206, 0.493, 6.059], [6.148, 6.028, 7.506], [8.77, 3.277, 11.881], [6.993, 0.261, 7.154], [1.689, 5.101, 12.719], [1.846, 9.191, 11.67], [1.627, 2.932, 8.103], [8.802, 3.104, 6.582], [9.935, 9.341, 9.518], [5.395, 8.51, 7.087], [6.852, 3.969, 9.008], [8.916, 2.639, 10.399], [4.718, 6.512, 9.687], [9.749, 0.4, 6.573], [2.838, 5.842, 6.229], [2.267, 3.084, 9.562], [8.345, 6.107, 10.729], [6.825, 6.369, 11.217], [6.639, 9.308, 7.823], [1.596, 1.596, 5.883], [1.144, 3.623, 12.225], [2.412, 4.269, 5.943], [5.388, 8.382, 11.507], [6.529, 1.747, 10.039], [9.667, 7.594, 5.58], [8.064, 9.692, 5.064], [3.348, 5.741, 9.31], [0.899, 9.18, 8.824], [7.376, 5.182, 8.074], [8.368, 5.973, 9.096], [10.156, 3.133, 12.729], [3.507, 4.131, 9.446], [4.632, 6.572, 24.124], [4.302, 8.322, 25.935], [3.154, 10.072, 25.509], [7.111, 4.822, 25.889], [8.74, 6.614, 20.109], [9.555, 8.325, 25.932], [7.154, 10.075, 23.929], [0.492, 3.058, 20.378], [0.49, 1.322, 24.403], [7.423, 6.855, 15.378], [5.746, 4.821, 24.41], [7.265, 10.417, 17.285], [3.156, 3.072, 25.507], [1.859, 4.827, 25.885], [3.289, 1.342, 22.063], [7.16, 6.566, 23.927], [1.379, 6.122, 16.977], [7.427, 10.146, 21.776], [4.63, 3.072, 24.116], [4.628, 10.075, 24.125], [9.881, 6.576, 24.119], [1.857, 1.322, 25.875], [9.554, 4.827, 25.936], [2.216, 10.06, 21.835], [6.003, 8.447, 22.117], [8.41, 6.572, 25.512], [5.745, 1.324, 24.414], [9.552, 1.318, 25.931], [8.408, 3.073, 25.517], [3.294, 4.79, 22.184], [1.904, 3.076, 23.923], [2.039, 3.061, 21.834], [4.727, 4.819, 20.729], [7.16, 3.073, 23.931], [0.77, 1.289, 22.187], [9.88, 3.076, 24.127], [8.586, 1.392, 21.499], [10.2, 1.206, 20.203], [9.874, 10.072, 24.114], [7.113, 8.322, 25.881], [10.0, 4.882, 20.545], [1.904, 10.069, 23.922], [1.909, 6.572, 23.922], [7.391, 3.133, 21.772], [7.417, 6.595, 21.8], [4.299, 1.327, 25.935], [4.634, 8.162, 20.524], [3.156, 6.571, 25.51], [3.528, 6.479, 20.314], [4.666, 1.37, 20.567], [2.163, 6.513, 21.859], [2.908, 8.132, 18.367], [0.776, 4.799, 22.259], [3.723, 10.034, 20.357], [0.495, 4.826, 24.408], [6.009, 6.515, 20.398], [1.861, 8.324, 25.879], [8.594, 4.872, 22.067], [0.769, 6.543, 20.38], [8.408, 10.072, 25.511], [7.11, 1.326, 25.89], [10.105, 8.248, 20.573], [8.564, 8.372, 21.959], [4.301, 4.818, 25.93], [0.494, 8.326, 24.404], [5.742, 8.323, 24.411], [6.548, 2.71, 17.85], [1.564, 8.763, 16.081], [6.068, 4.836, 22.308], [6.058, 1.248, 22.268], [5.892, 3.059, 20.483], [8.688, 9.766, 19.816], [3.626, 3.451, 16.359], [5.638, 8.63, 18.622], [8.287, 3.792, 19.926], [5.052, 6.775, 16.711], [4.056, 1.746, 18.423], [4.729, 4.606, 18.535], [8.099, 3.294, 18.046], [0.757, 8.294, 22.277], [9.9, 0.94, 15.895], [9.873, 5.09, 18.378], [6.444, 5.897, 16.355], [6.357, 10.449, 20.079], [7.377, 5.391, 17.903], [0.695, 4.72, 17.534], [8.571, 3.594, 16.464], [0.912, 1.153, 18.3], [9.017, 1.854, 18.521], [8.62, 6.212, 18.539], [0.763, 9.988, 20.38], [3.585, 3.4, 18.023], [7.23, 9.357, 18.556], [2.097, 1.193, 15.788], [6.004, 4.529, 15.492], [0.726, 1.664, 16.622], [1.997, 4.041, 18.384], [0.12, 8.248, 18.399], [1.518, 7.806, 17.455], [8.084, 7.916, 18.038], [0.59, 3.418, 16.498], [3.262, 8.267, 22.07], [3.419, 3.136, 20.328]]}, "structure_after_r2SCAN": {"cell_angstrom": [10.5, 10.5, 31.0], "elements": "O Si Si O O Si Si O O Si O O O O O O Si Si O O O O O Si O O O O O Si O O Si Si Si O O O O O Si O Si O O Si O Si O O O O O O Si Si Si O Si O Si O O O O O Si Si Si O O O O O Hf O O O O O Hf O Hf O Hf O O O O Hf O O O O O Hf O Hf Hf O Hf O O Hf Hf O O O O Hf O O Hf O O Hf Hf O Hf Hf O Hf Hf O O O Hf O O O O Hf O Hf O O Hf Hf O O O O O O O O O O O O Tc O O O Tc O O Be O O O Be O Tc Tc O O Tc O O Tc O O O O", "tags": "1000100101101101111100110000111110100111001011001001100111001011001001112222122121212212112222211222212112121122122112121111112121122112221111111111111111111111111111111111111", "positions_angstrom": [[1.129, 3.636, 10.582], [0.858, 0.258, 6.451], [0.683, 7.931, 6.103], [0.767, 7.976, 7.734], [7.337, 2.619, 12.413], [5.648, 7.048, 6.358], [1.409, 3.101, 6.516], [4.188, 6.08, 12.179], [6.904, 7.275, 5.306], [3.136, 1.492, 11.783], [0.242, 9.384, 11.978], [8.52, 2.298, 7.979], [4.639, 2.097, 12.016], [6.183, 0.172, 11.978], [2.857, 6.079, 7.823], [2.783, 10.432, 12.117], [2.555, 6.271, 11.987], [6.175, 1.734, 11.638], [9.485, 7.18, 11.082], [1.961, 8.974, 10.042], [10.346, 3.455, 6.258], [1.143, 9.414, 5.569], [2.175, 2.46, 12.67], [9.566, 8.797, 11.014], [4.306, 6.373, 5.702], [8.108, 4.556, 6.757], [7.948, 8.412, 7.39], [8.141, 2.042, 5.506], [8.082, 9.229, 11.417], [7.687, 2.609, 9.322], [8.732, 4.825, 11.615], [2.237, 6.195, 10.393], [5.282, 6.784, 11.18], [8.178, 8.204, 5.77], [6.528, 9.422, 11.038], [1.36, 10.481, 7.974], [1.685, 6.778, 5.575], [2.805, 1.692, 10.195], [6.428, 9.46, 9.407], [2.245, 7.798, 12.438], [8.206, 0.493, 6.059], [6.148, 6.028, 7.506], [8.766, 3.25, 11.867], [6.993, 0.261, 7.154], [1.677, 5.091, 12.71], [1.84, 9.176, 11.667], [1.627, 2.932, 8.103], [8.802, 3.104, 6.582], [9.937, 9.332, 9.525], [5.395, 8.51, 7.087], [6.852, 3.969, 9.008], [8.906, 2.596, 10.395], [4.713, 6.506, 9.686], [9.749, 0.4, 6.573], [2.838, 5.842, 6.229], [2.263, 3.076, 9.559], [8.34, 6.093, 10.732], [6.816, 6.318, 11.236], [6.639, 9.308, 7.823], [1.596, 1.596, 5.883], [1.133, 3.615, 12.21], [2.412, 4.269, 5.943], [5.404, 8.357, 11.511], [6.509, 1.746, 10.03], [9.667, 7.594, 5.58], [8.064, 9.692, 5.064], [3.344, 5.733, 9.306], [0.899, 9.18, 8.824], [7.376, 5.182, 8.074], [8.355, 5.981, 9.1], [10.152, 3.107, 12.718], [3.504, 4.125, 9.458], [4.641, 6.485, 23.393], [4.311, 8.234, 25.204], [3.162, 9.985, 24.778], [7.12, 4.735, 25.158], [8.707, 6.481, 19.336], [9.564, 8.238, 25.201], [7.162, 9.988, 23.198], [0.492, 2.974, 19.651], [0.499, 1.235, 23.672], [7.898, 6.391, 14.528], [5.755, 4.734, 23.68], [7.112, 10.361, 16.629], [3.165, 2.984, 24.776], [1.868, 4.74, 25.154], [3.268, 1.261, 21.321], [7.168, 6.479, 23.196], [1.043, 5.887, 15.998], [7.402, 10.025, 21.048], [4.638, 2.985, 23.385], [4.637, 9.987, 23.394], [9.89, 6.488, 23.388], [1.866, 1.235, 25.144], [9.563, 4.74, 25.205], [2.159, 9.965, 21.094], [6.006, 8.347, 21.46], [8.418, 6.485, 24.781], [5.753, 1.237, 23.683], [9.561, 1.231, 25.2], [8.417, 2.986, 24.786], [3.293, 4.741, 21.42], [1.913, 2.989, 23.192], [2.041, 2.995, 21.096], [4.699, 4.778, 19.956], [7.169, 2.985, 23.2], [0.756, 1.204, 21.448], [9.889, 2.989, 23.396], [8.54, 1.271, 20.72], [10.192, 1.142, 19.49], [9.883, 9.985, 23.383], [7.122, 8.234, 25.15], [9.981, 4.767, 19.844], [1.913, 9.982, 23.191], [1.917, 6.484, 23.192], [7.334, 3.026, 21.03], [7.416, 6.483, 21.079], [4.308, 1.239, 25.204], [4.658, 8.158, 19.868], [3.165, 6.484, 24.779], [3.512, 6.493, 19.56], [4.609, 1.278, 19.823], [2.157, 6.464, 21.115], [2.748, 7.872, 17.057], [0.776, 4.708, 21.534], [3.594, 9.944, 19.594], [0.504, 4.739, 23.677], [5.998, 6.468, 19.693], [1.87, 8.237, 25.148], [8.588, 4.768, 21.356], [0.728, 6.427, 19.667], [8.416, 9.984, 24.78], [7.119, 1.239, 25.159], [10.068, 8.131, 19.798], [8.564, 8.255, 21.222], [4.31, 4.731, 25.199], [0.503, 8.238, 23.673], [5.751, 8.236, 23.68], [6.544, 2.636, 17.185], [0.981, 8.534, 15.086], [6.052, 4.743, 21.554], [6.05, 1.165, 21.527], [5.834, 2.966, 19.75], [8.534, 9.592, 19.057], [3.64, 3.314, 15.584], [5.51, 8.494, 17.854], [8.241, 3.679, 19.212], [5.464, 6.926, 15.657], [4.047, 1.674, 17.698], [4.677, 4.546, 17.769], [8.108, 3.186, 17.308], [0.758, 8.201, 21.523], [9.858, 0.608, 15.284], [9.817, 4.851, 17.65], [6.663, 5.762, 15.482], [6.187, 10.187, 19.432], [7.364, 5.256, 17.159], [0.597, 4.492, 16.715], [8.533, 3.481, 15.709], [0.922, 1.015, 17.638], [9.032, 1.755, 17.781], [8.611, 5.986, 17.821], [0.659, 9.882, 19.656], [3.56, 3.312, 17.242], [7.111, 9.188, 17.798], [2.059, 0.886, 15.117], [5.984, 4.436, 14.714], [0.69, 1.395, 15.929], [1.958, 3.942, 17.563], [0.018, 8.017, 17.649], [1.216, 7.579, 16.438], [7.972, 7.831, 17.165], [0.518, 3.142, 15.744], [3.272, 8.215, 21.388], [3.374, 3.078, 19.573]]}, "run_times": ["melt and quench of 2 cells with the learned potential PET-MAD, 64 runs (175 atoms): 2,237 to 7,540 s each on 4 vCPUs (AMD EPYC, Intel Xeon).", "r²SCAN relaxation, 126 runs (175 atoms): 213 to 1,659 s each on 16 vCPUs (AMD EPYC, Intel Xeon).", "HSE06 single point, 3 runs (175 atoms): 982 to 1,616 s each on 16 vCPUs (AMD EPYC, Intel Xeon)."]}